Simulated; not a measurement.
{"formula": "CuBSeS", "space_group": "I2_12_12_1", "property": "Raman spectrum", "method": {"name": "harmonic modes at Γ, from force constants, Born charges and Raman tensors by perturbation theory in r²SCAN, with Placzek's formula for a powder's areas at 532 nm and 300 K, off resonance", "program": "The DFT code, with our own scripts for the modes, their symmetries and their areas", "known_error": "In our tests on 40 insulators, half of 110 measured Raman lines were met within 1.4%, and nine in ten within 7%; the line of largest area was the one that is measured strongest in 8 of 10 crystals (whose spectra we took from memory), and no efficiency was set against a measured one."}, "notes": ["Strongest means of largest area. Widths aren't calculated, and a narrow line may stand taller.", "Only a few kinds of bond are examined in naming a mode's motion, so it may also stretch others.", "Copper's filled 3d levels lie too high in r²SCAN, which often makes the gap far too narrow, so the electrons' response may be several times too large.", "Stability away from Γ wasn't calculated.", "The remaining notes are on the crystal's structure and ground state.", "r²SCAN puts Cu's and Ag's filled d levels too high, so such a compound's gap is typically 0.6 to 1.1 eV too narrow, and can close."], "caution": "Some of these results are doubtful; see the notes after them.", "structure": {"cell": {"a": 5.032, "b": 5.237, "c": 9.355}, "sites": [["Cu", "4c", 0, 0.25, 0.1079], ["B", "4c", 0, 0.25, 0.6181], ["Se", "4a", 0.2905, 0, 0.25], ["S", "4b", 0.25, 0.5593, 0]], "relaxed_in": "r²SCAN", "starting_structure": "a calculated one from the Open Quantum Materials Database"}, "values": {"lines_allowed_by_symmetry": 21, "strongest_line_cm-1": 597, "strongest_line_percent_of_area": 23, "strongest_line_efficiency_1e-9_per_cm_per_sr": 830, "total_efficiency_1e-9_per_cm_per_sr": 3600, "lines": [{"frequency_cm-1": 75, "symmetry": "B2", "area_percent_of_strongest": 31, "kinetic_energy_and_motion": "Cu 71%, Se 21%"}, {"frequency_cm-1": 98, "symmetry": "B3", "area_percent_of_strongest": 17, "kinetic_energy_and_motion": "Cu 75%"}, {"frequency_cm-1": 120, "symmetry": "A", "area_percent_of_strongest": 41, "kinetic_energy_and_motion": "Cu 91%"}, {"frequency_cm-1": 145, "symmetry": "B1", "area_percent_of_strongest": 14, "kinetic_energy_and_motion": "Cu 53%, Se 31%"}, {"frequency_cm-1": 166, "symmetry": "B2", "area_percent_of_strongest": "<1", "kinetic_energy_and_motion": "Se 48%, Cu 47%"}, {"frequency_cm-1": 179, "symmetry": "B3", "area_percent_of_strongest": 9, "kinetic_energy_and_motion": "Cu 70%"}, {"frequency_cm-1": 225, "symmetry": "B2", "area_percent_of_strongest": 13, "kinetic_energy_and_motion": "Se 62%, Cu 37%"}, {"frequency_cm-1": 234, "symmetry": "B1", "area_percent_of_strongest": 4, "kinetic_energy_and_motion": "Se 88%"}, {"frequency_cm-1": 236, "symmetry": "A", "area_percent_of_strongest": 21, "kinetic_energy_and_motion": "Se 92%"}, {"frequency_cm-1": 267, "symmetry": "B3", "area_percent_of_strongest": 1, "kinetic_energy_and_motion": "S 55%, Se 21%, Cu 17%"}, {"frequency_cm-1": 282, "symmetry": "B2", "area_percent_of_strongest": 37, "kinetic_energy_and_motion": "S 58%, Se 21%"}, {"frequency_cm-1": 306, "symmetry": "B3", "area_percent_of_strongest": 46, "kinetic_energy_and_motion": "S 86%"}, {"frequency_cm-1": 320, "symmetry": "B1", "area_percent_of_strongest": 9, "kinetic_energy_and_motion": "S 69%, Se 28%"}, {"frequency_cm-1": 353, "symmetry": "B1", "area_percent_of_strongest": "<1", "kinetic_energy_and_motion": "S 79%"}, {"frequency_cm-1": 375, "symmetry": "A", "area_percent_of_strongest": 42, "kinetic_energy_and_motion": "S 96%"}, {"frequency_cm-1": 528, "symmetry": "B1", "area_percent_of_strongest": 6, "kinetic_energy_and_motion": "B 72%, S 26%; stretches B–S and B–Se"}, {"frequency_cm-1": 537, "symmetry": "B2", "area_percent_of_strongest": 7, "kinetic_energy_and_motion": "B 95%; stretches B–Se"}, {"frequency_cm-1": 548, "symmetry": "B3", "area_percent_of_strongest": 40, "kinetic_energy_and_motion": "B 87%; stretches B–S"}, {"frequency_cm-1": 597, "symmetry": "A", "area_percent_of_strongest": 100, "kinetic_energy_and_motion": "B 97%; stretches B–Se and B–S"}, {"frequency_cm-1": 609, "symmetry": "B3", "area_percent_of_strongest": "<1", "kinetic_energy_and_motion": "B 90%; stretches B–Se and B–S"}, {"frequency_cm-1": 632, "symmetry": "B2", "area_percent_of_strongest": "<1", "kinetic_energy_and_motion": "B 85%; stretches B–S"}], "optical_modes_by_where_symmetry_allows_them": {"Raman": "4A", "Raman and infrared": "5B1 + 6B2 + 6B3"}, "mean_electronic_permittivity": 8.35}, "ground_state": {"method": "r²SCAN", "program": "dft", "energy_above_hull_meV_per_atom": 37, "magnetic_order": "none"}, "notes_on_the_results": {"notes": ["In the vibration at 597 cm⁻¹, with the largest move of an atom taken as 0.1 Å, the first-order changes of length include +0.06 Å for B–S (1.95 Å long) and −0.06 Å for B–Se (2.09 Å long).", "With a least direct gap of only 1.84 eV in r²SCAN, the Raman strengths are rough, and in our test a gap of 1.2 eV gave ZnO the wrong strongest line. They grow fast as a gap narrows, so any error in the gap shows in them, and a laser of 2.33 eV that is near the real gap, or above it, gives other strengths, by resonance.", "Polar modes are given at their transverse frequencies, with only the Raman area that is scattered within about 15 cm⁻¹ of those. Their longitudinal and oblique waves scatter at other frequencies, up to 654 cm⁻¹, and are left out of the lines, the total and the shares."]}, "run_times": {"this_property": ["r²SCAN DFPT Γ-point phonons, permittivity and Born charges with their ground state (8 atoms, 128 k-points, further k-points of its own for the field's response): 30 s on 16 vCPUs (AMD EPYC).", "r²SCAN DFPT Raman tensors and χ⁽²⁾ with their ground state (8 atoms, 5×5×5 k-mesh, 7×7×7 k-mesh for the density and further k-points of its own for the field's response): 87 s on 16 vCPUs (AMD EPYC).", "Together these used 31 vCPU-minutes."]}}